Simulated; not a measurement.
{"formula": "AgCuGa2O4", "space_group": "P-6m2", "property": "spin–orbit splittings at the band edges", "method": {"name": "r²SCAN with spin–orbit coupling", "program": "dft", "known_error": "In our tests on 11 semiconductors with no atom heavier than tellurium, r²SCAN's split-off energies were typically 5% under the measured ones (in Carrier and Wei, arXiv:cond-mat/0403409), while its gaps are usually too narrow, and its spin splittings have had only one test against measurement (Sakano et al., arXiv:1205.3005)."}, "notes": ["The bands, and so the gap, were made self-consistent with spin–orbit coupling, with no atom moved.", "The remaining notes are on the crystal's structure and ground state.", "r²SCAN binds monovalent Cu in oxides too weakly against divalent Cu and the metal, by about 0.1 eV for each Cu atom in our test against measurement. So it makes Cu₂O unstable against CuO and Cu, though the real one is stable.", "r²SCAN puts Cu's and Ag's filled d levels too high, so such a compound's gap is typically 0.8 to 1.5 eV too narrow, and can close."], "structure": {"cell": {"a": 2.976, "c": 11.923}, "sites": [["Ag", "1a", 0, 0, 0], ["Cu", "1d", "1/3", "2/3", 0.5], ["Ga", "2i", "2/3", "1/3", 0.2605], ["O", "2g", 0, 0, 0.1763], ["O", "2h", "1/3", "2/3", 0.3449]], "relaxed_in": "r²SCAN", "starting_structure": "a calculated one from the Open Quantum Materials Database"}, "values": {"r²SCAN_gap_without_the_coupling_eV": 0.6, "r²SCAN_gap_with_the_coupling_eV": 0.6, "valence_top_at": "H", "conduction_bottom_at": "Γ", "valence_spin_splitting_meV": 0, "conduction_spin_splitting_meV": 0, "conduction_spin_splitting_coefficient_α_eV_Å": "under 0.05"}, "ground_state": {"method": "r²SCAN", "program": "dft", "energy_above_hull_meV_per_atom": 31, "magnetic_order": "none"}, "notes_on_the_results": {"notes": ["Without the coupling, neither edge is a threefold level that lies clear of the other bands, so no split-off energy is given.", "Spins at the valence edge: the band's two branches lie within 1 meV of each other. The edge is a valley away from the k-points at which time reversal makes them meet, so it has no Rashba coefficient.", "Spins at the conduction edge: the band's two branches lie within 1 meV of each other. Near Γ they have no splitting that is linear in k, or one with a coefficient under 0.05 eV Å."]}, "run_times": {"this_property": ["r²SCAN+SOC single point with band energies (8 atoms, 243 k-points, with a search for the band edges): 45 s on 16 vCPUs (Intel Xeon)."]}}